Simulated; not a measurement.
{"formula": "AlVTe2O8", "space_group": "P2_1/c", "property": "band gap under pressure", "method": {"name": "r²SCAN+rVV10, from cells of slightly less and more volume with the shape and atoms relaxed, at 0 K", "program": "dft", "known_error": "In our tests of r²SCAN on nine mostly stiff crystals without moments, the gap's dE/d ln V was on average 1.0 eV from the measured one and its dE/dP 7 meV per GPa, though a soft crystal's error per GPa can be many times that."}, "notes": ["Its molecules, chains or layers are only weakly bound to one another, so the modulus, and any slope per GPa, is rough.", "The slopes leave out spin–orbit coupling, which can change them.", "The remaining notes are on the crystal's structure and ground state.", "In our tests on thirteen oxides of pentavalent V, the gap in r²SCAN was from 13% narrower than the measured one to 30% wider, and more often wider."], "structure": {"cell": {"a": 7.846, "b": 4.8, "c": 17.574, "beta": 113.23}, "sites": [["Al", "4e", 0.011, 0.2498, 0.1758], ["V", "4e", 0.2766, 0.2272, 0.4288], ["Te", "4e", 0.205, 0.6723, 0.0675], ["Te", "4e", 0.3339, 0.7373, 0.7796], ["O", "4e", 0.0332, 0.0798, 0.5796], ["O", "4e", 0.0989, 0.0449, 0.9008], ["O", "4e", 0.0991, 0.5689, 0.2501], ["O", "4e", 0.2226, 0.5675, 0.8624], ["O", "4e", 0.2342, 0.0769, 0.2148], ["O", "4e", 0.3335, 0.1094, 0.5336], ["O", "4e", 0.3738, 0.6116, 0.1795], ["O", "4e", 0.4522, 0.1234, 0.9196]], "relaxed_in": "r²SCAN+rVV10", "starting_structure": "a measured one from the Crystallography Open Database"}, "values": {"gap_slope_with_pressure_meV_per_GPa": -68.2, "gap_slope_with_log_volume_eV": 3.36, "least_direct_gap_slope_with_log_volume_eV": 3.19, "hydrostatic_bulk_modulus_GPa": 49.2}, "ground_state": {"method": "r²SCAN+rVV10", "program": "dft", "energy_above_hull_meV_per_atom": 1, "band_gap_eV": 2.94, "band_gap_with_spin_orbit_eV": 2.93, "magnetic_order": "none"}, "notes_on_the_results": {"notes": ["With 2% less and more volume (steps of 0.02 in ln V), and the shape and atoms relaxed, the pressure changes by +1.07 and −0.90 GPa, which is a bulk modulus of 49.2 GPa. Each 1% of volume changes a by 0.57%, b by 0.18% and c by 0.19%, and the angles too.", "The r²SCAN+rVV10 gap changes by −71 meV when squeezed and by +64 meV when stretched, so dE/d ln V is 3.36 eV and dE/dP is −68.2 meV per GPa.", "The least direct gap changes by −66 meV when squeezed and by +61 meV when stretched, so its dE/d ln V is 3.19 eV and its dE/dP is −64.8 meV per GPa."]}, "run_times": {"this_property": ["r²SCAN+rVV10 relaxation in a fixed cell, 7 runs (48 atoms, 70 k-points): from 35 s (2 steps) to 1.7 min (7 steps) on 16 vCPUs, summing to 9.4 min.", "r²SCAN+rVV10 single point with band energies, 3 runs (48 atoms, 18 k-points, bands at 38 k-points): 21 to 56 s each on 16 vCPUs, summing to 1.7 min.", "Together these used 3.0 vCPU-hours."]}}